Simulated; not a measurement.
{"formula": "Pb2NpS4", "space_group": "Pbam", "property": "relaxed structure and formation energy", "method": {"name": "r²SCAN+rVV10", "program": "dft", "known_error": "On compounds of Pa to Cm in our tests, with or without rVV10, it missed over 50 measured formation enthalpies by 0.07 to 0.08 eV per atom and 147 volumes by 2.2% on average."}, "notes": ["A learned potential took the relaxation's first steps, and DFT finished it. No distortion of lower symmetry was looked for, except any that an order of spins or orbitals brings, so the crystal may be unstable against one.", "The values with spin–orbit coupling rest on a further run, with no atom moved and the spins started along c. All the others leave it out. With Pa to Cm we haven't tested the coupling's effect on the formation energy against measurement, and it can differ much between functionals and between programs.", "The hull is built from a list of measured and predicted phases of these elements, in the same method. Most of those were relaxed by a learned potential and then loosely by DFT, which in a few left the potential's cell as it was.", "In our tests the cohesive energies of Th to Cm missed by up to 1 eV per atom.", "Without spin–orbit coupling, which lowers free atoms of Tl, Pb, Bi and Po, the cohesive energy is too high.", "A label such as S1 counts that element's sites, in the structure's order.", "The formation energy is relative to fcc Pb, α-Np and orthorhombic S₈.", "Our list of phases has no other structure of this formula, so none was compared.", "A partly filled 5f shell has several states in r²SCAN, and a calculation can end in one that is up to 0.1 eV per atom above the lowest, with another gap and another ranking of the magnetic orders.", "The moments on neptunium are the spins alone, without the orbital moment, which opposes the spin and is usually as large or larger. The real moments on neptunium, and their order, may be quite different, or they may vanish.", "Neptunium has no stable isotope, so this crystal is radioactive.", "r²SCAN+rVV10 can choose the wrong magnetic order, or give one to a crystal that really has none."], "caution": "Some of these results are doubtful; see the notes after them.", "structure": {"cell": {"a": 7.318, "b": 12.31, "c": 4.099}, "sites": [["Pb", "4g", 0.1074, 0.3272, 0], ["Np", "2b", 0, 0, 0.5], ["S", "4g", 0.2357, 0.0425, 0], ["S", "4h", 0.1274, 0.7969, 0.5]], "relaxed_in": "r²SCAN+rVV10", "before_relaxation": {"source": "a calculated one from the Alexandria database", "space_group": "Pbam", "cell": {"a": 7.336, "b": 12.769, "c": 4.103}, "sites": [["Pb", "4g", 0.1175, 0.332, 0], ["Np", "2b", 0, 0, 0.5], ["S", "4g", 0.2337, 0.0388, 0], ["S", "4h", 0.1213, 0.8017, 0.5]]}}, "values": {"formation_energy_eV_per_atom": -1.161, "energy_above_hull_meV_per_atom": 17, "cohesive_energy_eV_per_atom": 4.51, "band_gap_eV": 0.71, "gap_is_direct": false, "least_direct_gap_eV": 0.74, "density_g_per_cm3": 7.01, "volume_Å3_per_atom": 26.37, "magnetic_order": "ferromagnetic", "kind_of_order_is_decided_in_this_method": false, "net_moment_μB_per_formula_unit": 3.0, "formation_energy_with_spin_orbit_eV_per_atom": -1.085, "band_gap_with_spin_orbit_eV": 0.7, "dimensions_of_bonding": 3, "is_polar": false, "nearest_neighbours_Å": {"Np–S": 2.67, "Pb–S": 2.85}, "neighbours": {"Pb": "6 S at 2.85 to 3.16 Å [PbS₆ trigonal prism; 1 more S at 3.63 Å]", "Np": "6 S (2 at 2.67 and 4 at 2.73 Å) [NpS₆ octahedron, angles 83 to 97°]", "S1": "2 Np at 2.73 Å and 2 Pb at 2.89 and 3.16 Å", "S2": "1 Np at 2.67 Å and 4 Pb (2 at 2.85 and 2 at 3.08 Å)"}, "lowest_mixture_of_other_formulas": [{"formula": "PbS", "space_group": "Fm-3m", "share_of_atoms": 0.571, "formation_energy_eV_per_atom": -0.671, "structure_is_from": "the Materials Project"}, {"formula": "Np3S5", "space_group": "Pnma", "share_of_atoms": 0.286, "formation_energy_eV_per_atom": -2.07, "structure_is_from": "the Materials Project"}, {"formula": "NpS3", "space_group": "P2_1/m", "share_of_atoms": 0.143, "formation_energy_eV_per_atom": -1.421, "structure_is_by_analogy": true}], "energy_above_that_mixture_meV_per_atom": 17}, "notes_on_the_results": {"notes": ["Through its 6 S, Pb shares edges with 5 Pb and 2 Np, and corners with 4 Pb (Pb–S–Pb 158°) and 4 Np. Through its 6 S, Np shares edges with 4 Pb and 2 Np, and corners with 8 Pb.", "The magnetic order is undecided, since the lowest states are too close to rank with confidence.", "The gap depends on the order: in r²SCAN+rVV10 and on the same k-points, another state, with opposed spins and no net moment, has a gap that is 0.11 eV wider.", "The band gap is indirect, from Γ to a point near k = (0, 0, 0.37). Both edges of the gap belong to the majority spin. The least direct gap within one spin lies at the zone-boundary point k = (0, 0, 0.5). r²SCAN puts the filled 5f levels of neptunium too high and the empty ones too low, so the real gap may be much wider than r²SCAN's. Here k is in the reciprocal axes of the conventional cell.", "Spin–orbit coupling changes the gap by at most a third, and on average narrows the direct gaps by under a third of the least one, so the bands are taken not to be inverted by it."]}, "run_times": {"relaxation_and_ground_state": ["The learned potential PET-OMat, first guess at the structure, which DFT may not use (14 atoms): 12 s on 4 vCPUs (Intel Xeon).", "r²SCAN+rVV10 single point, 6 runs (14 atoms): from 46 s (36 k-points, light settings) to 2.5 min (36 k-points, spin-polarised, light settings) on 4 vCPUs (Intel Xeon), summing to 11 min.", "r²SCAN+rVV10 single point, 9 runs (spin-polarised): from 27 s (14 atoms, 36 k-points, light settings) to 4.6 min (56 atoms, 8 k-points, light settings) on 16 vCPUs, summing to 18 min.", "r²SCAN+rVV10 relaxation, 5 runs (spin-polarised): from 57 s (14 atoms, 135 k-points, 2 steps) to 5.3 min (28 atoms, 56 k-points, 2 steps) on 16 vCPUs, summing to 14 min.", "r²SCAN+rVV10 single point with band energies, 4 runs (14 atoms, spin-polarised): from 54 s (36 k-points, bands at 16 k-points) to 2.4 min (112 k-points, bands at 101 k-points) on 16 vCPUs (Intel Xeon), summing to 6.7 min.", "r²SCAN+rVV10+SOC single point with band energies, 2 runs (14 atoms, 36 k-points): 4.1 min (bands at 16 k-points) and 15 min (with a search for the band edges over many further k-points) on 16 vCPUs (Intel Xeon).", "Together these used 16 vCPU-hours."]}}